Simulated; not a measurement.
{"formula": "Bi3PS3", "space_group": "P2_1/m", "property": "surface energy and band edges", "of": {"face": "(0 0 1)", "termination": "Bi, with 2 S at 0.27 Å beneath it as cut"}, "method": {"name": "r²SCAN+rVV10 on a slab, with HSE06 for the band edges that are marked so", "program": "dft", "known_error": "In our tests on ten faces, ionisation energies were on average 0.4 eV off in HSE06 and 0.8 in r²SCAN, and up to 1.1 and 1.7 too low (MgO), and seven faces' affinities 0.3 and 0.4 eV off on average, and up to 0.9 and 1.2; the surface energy is untested."}, "notes": ["Layers, chains or molecules can stay where the learned potential left them, with forces under the limit, so the outer atoms' moves are unsure.", "The cut breaks only long contacts, 12.2 Bi–S (3.29 to 3.32 Å) per nm², for the two new faces together.", "The slab is bare and stoichiometric. A learned potential (PET-OMat) chose its cut and starting positions, from which r²SCAN+rVV10 relaxed it, with its middle held. A reconstruction may have been missed.", "The remaining notes are on the crystal's structure and ground state.", "Without spin–orbit coupling, the gap in r²SCAN+rVV10 of a compound of Pb, Bi or Po can be far wider than the real one, as it is in PbTe and Bi₂Te₃.", "With spin–orbit coupling a gap in r²SCAN+rVV10 is usually too narrow, so it needn't be nearer the real one than the gap without."], "caution": "Some of these results are doubtful; see the notes after them.", "values": {"surface_energy_J_per_m2": 0.29, "ionisation_energy_eV": 5.06, "electron_affinity_eV": 4.4, "ionisation_energy_hse06_eV": 5.16, "electron_affinity_hse06_eV": 4.34, "gap_at_face_eV": 0.66, "tensile_surface_stress_averaged_over_directions_N_per_m": -0.3, "outer_atoms_move_out_from_slab_middle_A": {"Bi": -0.14}}, "structure": {"cell": {"a": 8.073, "b": 4.076, "c": 11.437, "beta": 99.78}, "sites": [["Bi", "2e", 0.0944, 0.25, 0.3549], ["Bi", "2e", 0.2275, 0.25, 0.8982], ["Bi", "2e", 0.5968, 0.25, 0.3552], ["P", "2e", 0.1687, 0.25, 0.6498], ["S", "2e", 0.0255, 0.25, 0.1279], ["S", "2e", 0.5409, 0.25, 0.124], ["S", "2e", 0.6688, 0.25, 0.6258]], "relaxed_in": "r²SCAN+rVV10", "starting_structure": "a calculated one from the Alexandria database", "slab": {"atoms": 28, "thickness_A": 22.5, "surface_cell": {"a": 4.08, "b": 8.07, "gamma": 90.0}}}, "ground_state": {"method": "r²SCAN+rVV10", "program": "dft", "energy_above_hull_meV_per_atom": 71, "magnetic_order": "none"}, "notes_on_the_results": {"notes": ["The values leave out spin–orbit coupling, which takes the crystal's gap from 0.66 to 0.00 eV, and can move both band edges. If it inverts the bands, the real face may have states that cross the gap.", "Another cut of this face gives 0.36 J/m².", "The remaining notes are on the crystal's structure and ground state.", "The crystal's relaxation moved far from the starting structure."]}, "run_times": {"this_property": ["The learned potential PET-OMat, first guess at the structure, which DFT may not use (14 atoms): 12 s on 4 vCPUs (AMD EPYC).", "The learned potential PET-OMat, screening and relaxations of candidate slabs, 3 runs (at most 128 atoms): from 47 s (1 face) to 3.5 min (16 faces) on 16 vCPUs (AMD EPYC), summing to 5.3 min.", "r²SCAN+rVV10 relaxation in a fixed cell, 8 runs (cell with vacuum): from 21 s (14 atoms, 18 k-points, 6 steps) to 77 s (42 atoms, 12 k-points, 9 steps) on 16 vCPUs (Intel Xeon), summing to 5.0 min.", "r²SCAN+rVV10 single point, 4 runs (14 atoms, cell with vacuum): from 14 s (8 k-points) to 25 s (28 k-points) on 4 vCPUs (Intel Xeon), summing to 79 s.", "r²SCAN+rVV10 single point, 11 runs: from 7 s (14 atoms, 84 k-points) to 57 s (42 atoms, 21 k-points, cell with vacuum) on 16 vCPUs (Intel Xeon), summing to 4.0 min.", "r²SCAN+rVV10 single point with band energies, 4 runs (cell with vacuum): from 45 s (28 atoms, 28 k-points, bands at 26 k-points) to 77 s (42 atoms, 21 k-points, bands at 21 k-points) on 16 vCPUs (Intel Xeon), summing to 3.7 min.", "r²SCAN+rVV10 single point with band energies, 2 runs (14 atoms, 48 k-points, bands at 1 k-point): 53 s each on 4 vCPUs (Intel Xeon).", "HSE06 single point with band energies (14 atoms, 48 k-points, bands at 5 k-points): 52 s on 16 vCPUs (Intel Xeon).", "HSE06 single point, 4 runs (8 k-points, cell with vacuum): from 21 s (14 atoms) to 2.2 min (28 atoms) on 16 vCPUs (Intel Xeon), summing to 4.8 min.", "Together these used 6.5 vCPU-hours.", "These runs were for 4 cuts of its faces together."]}}